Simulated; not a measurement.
{"formula": "BaBi2O6", "space_group": "P-31m", "property": "point defect", "of": {"defect": "interstitial Bi"}, "method": {"name": "HSE06 supercell at one k-point, with the atoms held where r²SCAN left them after a search in PBEsol, and corrected for its size", "program": "VASP 6.6.1, with our DFT code for the band gap and the permittivities, and pydefect 0.10.1 for the correction", "known_error": "This sort of defect wasn't checked systematically, but donors' levels deeper than 0.1 eV were 0.3 eV from measured ones on average, and anion vacancies' 0.5 eV."}, "notes": ["Charges from +5 to +1 were calculated, in a supercell of 54 atoms whose images lie 9.7 Å apart. There, at one mean-value k-point, away from Γ, VASP relaxed 19 defect structures with PBEsol, and then, with r²SCAN, the best at each charge that the defect held. A relaxation stops, often at its first step in the second functional, once it is predicted to gain under 4 meV more in the first or 8 meV in the second, and that gain is counted. One that runs out of steps may have up to 50 meV left. The size correction (after Kumagai and Oba) uses a static permittivity of 8.3 to 13.0 by axis.", "Only its likeliest places were calculated, so a lower one may have been missed. Only the nearest neighbours are listed, so longer bonds may be left out.", "In such a compound of Bi, HSE06's gap may be too wide as well as too narrow, and the levels' depths err with it.", "The remaining notes are on the crystal's structure and ground state.", "The gap in r²SCAN is typically 20 to 30% too narrow, by our tests."], "caution": "Some of these results are doubtful; see the notes after them.", "values": {"host_band_gap_eV": 2.82, "stable_charges": null, "transition_levels": [{"charges": "+5/+3", "above_valence_band_eV": null, "below_conduction_band_eV": null}, {"charges": "+3/+1", "above_valence_band_eV": 2.17, "below_conduction_band_eV": 0.65}, {"charges": "+1/0", "above_valence_band_eV": null, "below_conduction_band_eV": null}]}, "structure": {"cell": {"a": 5.606, "c": 5.779}, "sites": [["Ba", "1a", 0, 0, 0], ["Bi", "2d", "1/3", "2/3", 0.5], ["O", "6k", 0.3805, 0, 0.295]], "relaxed_in": "r²SCAN", "starting_structure": "a calculated one, made by putting other elements into a structure from the Materials Project or the Crystallography Open Database and relaxing it with the learned potential PET-OMat"}, "ground_state": {"method": "r²SCAN", "program": "our DFT code", "energy_above_hull_meV_per_atom": 0, "magnetic_order": "none"}, "notes_on_the_results": {"notes": ["VASP then ran HSE06 on five of the defect's structures and on the perfect cell, with the atoms held. Those are the states that were stable in r²SCAN or might become so, and the hybrid hasn't tested any other charge. The valence-band top is the perfect cell's highest level, moved by r²SCAN's step from its k-point to the true top, and the gap of 2.8 eV is HSE06's by our DFT code. These values leave out spin–orbit coupling, which widens the ground state's gap by 0.03 eV.", "The study in r²SCAN has these doubts. At a charge of +5, but for the move of the valence-band top to HSE06's, holes are bound hardly more deeply than in the perfect crystal, if at all, and may lie on the host. So that charge isn't counted. Whether a charge more positive than +3 is stable isn't known, since that turns on an energy that this method can't give. No charge more negative than +1 was calculated. The defect may rearrange again to take more carriers, so which of those are stable isn't known. The hybrid ran only on its structures, so a level beside a charge of +5 and 0 isn't settled here either.", "As the Fermi level rises through the gap, the defect's charge seems to go from +5 to +3, then +1, then 0. (+5/+3) isn't settled, and came out 0.63 eV above the valence-band top and 2.19 eV below the conduction-band bottom. It takes more than one electron at once (negative U), and there the charge +4 lies 0.30 eV higher. (+3/+1) lies 2.17 eV above the valence-band top and 0.65 eV below the conduction-band bottom. It takes more than one electron at once, but there the charge +2 lies 0.06 eV higher, so near that a negative U isn't shown. (+1/0) isn't settled: at a charge of 0, its electron might trap itself in so polar a crystal, and no distortion that would trap it was calculated. It isn't known whether the defect can turn negative.", "Counting from the valence-band top, the study from r²SCAN's energies, in the same gap, has (+5/+3) at 0.74 eV; (+3/+1) at 2.18 eV; (+1/0) not settled. Not all of that study's levels are settled.", "At a charge of +3, it has 6 O at 2.36 Å. At a charge of +1, it has 3 O at 2.18 Å, and one Bi atom has moved 0.8 Å away from it. At a charge of +5, it has 6 O at 2.18 Å.", "At a charge of +5 and +3 at least one starting structure didn't settle, or rearranged the whole cell, and is left out. At a charge of +5 the correction for the cell's size is 4.1 eV. It takes the charge as a point, and hasn't been tested here at so high a charge, so what rests on that state is less sure than usual.", "The remaining notes are on the crystal's structure and ground state.", "Learned potentials relaxed some other structures of this formula and put them higher, and DFT didn't calculate them, so one may still be lower."]}, "run_times": {"this_property": ["Our DFT code, HSE06 single point with band energies (9 atoms, 4×4×4 k-mesh, bands at 2 k-points): 25 s on 16 vCPUs (AMD EPYC).", "Our DFT code, r²SCAN single point with band energies (9 atoms, 5×5×5 k-mesh, bands at 4 k-points): 10 s on 4 vCPUs (AMD EPYC).", "Our DFT code, r²SCAN DFPT Γ-point phonons, permittivity and Born charges with their ground state (9 atoms, 5×5×5 k-mesh, further k-points of its own for the field's response): 27 s on 16 vCPUs (AMD EPYC).", "pydefect, finite-size charge corrections, 29 runs: 2 to 3 s each on 4 vCPUs, summing to 60 s.", "Its runs, timed or not, include those on the perfect crystal, and the semilocal search for the defect's structures."]}}